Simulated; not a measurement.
{"formula": "Sr2Zn3Ga", "space_group": "Cm", "property": "orbital make-up of the electronic states", "method": {"name": "r²SCAN, with Löwdin's projections of the states", "program": "our DFT code", "known_error": "In our tests on 61 crystals, our DFT code and VASP agreed within 0.05 eV on a centre and 1 point on a share nine times in ten, but another choice of orbitals often changes a share by 10 to 60% of itself, and typically moves a centre by 0.1 eV, or by 0.3 for an early metal's d and 0.7 for a metal's p."}, "notes": ["Our DFT code projects the states on free atoms' orbitals, made orthogonal by Löwdin's method, and our own script averages over energy, so counts and shares are approximate.", "A shell's centre is the mean energy of the middle 80% of its filled states, over all its element's atoms, and its marks are the means around their 10% and 90% points. Its count includes its share of the bonds, so a formally empty shell has one too.", "In our tests against measurement (in arXiv:1505.05245 and arXiv:2007.11150), r²SCAN put the d states of Zn and Cd 1.6 to 3.2 eV too high.", "Energies are from the Fermi level, and states are counted down to −17 eV. A shell may have gaps between its marks, so its centre is a mean and needn't be a level. Weight in a distant band can pull a mark far out, and the centre too.", "Densities of states are of both spins, and are converged to about 5%, except beside narrow peaks and in dips. Those at the Fermi level are averaged over about 0.1 eV, so beside a steep edge they take in its tail.", "The rest of the states lies in shells that aren't named, such as most elements' outer s, or in no orbital, as between the atoms. Most metals' empty p shells aren't projected on, so their neighbours' counts and shares take in part of that weight.", "The empty d shell of Sr is projected on for the shares, and not for the counts.", "The d shell of Sr is wide enough to take in part of the neighbours' states, so its weight at the Fermi level can be too high."], "structure": {"cell": {"a": 11.004, "b": 4.623, "c": 7.78, "beta": 134.29}, "sites": [["Sr", "2a", 0, 0, 0], ["Sr", "2a", 0.0883, 0, 0.5959], ["Zn", "2a", 0.3736, 0, 0.56], ["Zn", "2a", 0.7028, 0, 0.4072], ["Zn", "2a", 0.7144, 0, 0.0203], ["Ga", "2a", 0.3801, 0, 0.1949]], "relaxed_in": "r²SCAN", "starting_structure": "a calculated one from the Alexandria database"}, "values": {"filled_shells": {"Zn 3d": {"electrons_per_atom": 10.0, "centre_eV": -7.26, "lower_mark_eV": -7.5, "upper_mark_eV": -7.0}, "Ga 4s": {"electrons_per_atom": 1.7, "centre_eV": -5.95, "lower_mark_eV": -7.8, "upper_mark_eV": -2.4}, "Ga 4p": {"electrons_per_atom": 3.6, "centre_eV": -1.7, "lower_mark_eV": -4.8, "upper_mark_eV": -0.4}}, "states_at_the_fermi_level_per_eV_per_atom": 0.44, "mean_states_per_eV_per_atom_in_ranges_from_the_fermi_level": {"−1.5 to 0 eV": 0.52, "−0.3 to 0 eV": 0.52, "0 to 0.3 eV": 0.44, "0 to 1.5 eV": 0.41}, "shares_at_the_fermi_level_percent": {"Sr 4d": 47, "Ga 4p": 16, "Ga 4s": 1, "Zn 3d": 1, "the rest": 35}, "states_at_the_fermi_level_per_eV_per_atom_of_its_element": {"Sr 4d": 0.62, "Zn 3d": 0.006, "Ga 4s": 0.026, "Ga 4p": 0.43}}, "ground_state": {"method": "r²SCAN", "program": "our DFT code", "energy_above_hull_meV_per_atom": 0, "magnetic_order": "none"}, "notes_on_the_results": {"notes": ["Within 1.5 eV of the Fermi level the density of states, per eV and atom and averaged over about 0.1 eV, is highest (0.73) at −0.60 eV. It stays above half of that from −1.33 to +0.72 eV. Within 1.5 eV of the Fermi level it is lowest (0.20) at +1.05 eV."]}, "run_times": {"this_property": ["Our DFT code, r²SCAN single point with density of states, 2 runs (6 atoms, 9×9×9 k-mesh, 17×17×17 k-mesh for the density of states): 92 s to 1.7 min each on 16 vCPUs (AMD EPYC).", "Of these, the runs added for the analysis of the shells (methods run: r²SCAN) used 28 vCPU-minutes.", "Of these, the runs added for the analysis of the Fermi level (methods run: r²SCAN) used 25 vCPU-minutes.", "A calculation may also rest on runs that weren't added for it."]}}